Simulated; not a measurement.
{"fragment": "Ru(C6H6)(chd)", "formula": "RuC12H14", "covered_by": "NH*, 10 in the cell, or 5.9 a nm²", "abbreviations": {"chd": "1,3-cyclohexadiene, C6H8", "C6H6": "benzene, C6H6"}, "face": "Ru(10-15)", "about": "Part of a network of reactions for the thermal atomic layer deposition of Ru on itself. The slab was cut from the crystal at rev-vdW-DF2's lattice (a = 2.711, c = 4.276 Å), and is 7.2 Å thick, with its lowest 50% of atoms held. It has narrow (0001) terraces, between steps of both close-packed sorts. In rev-vdW-DF2's tests of this slab with Cl, CO and an adatom, a finer k-mesh than the energies' moved an energy of adsorption by up to 0.01 eV (0.6%), a wider cell (where the site was the same) by 0.01 eV (0.6%), and more held layers by 0.13 eV (7.0%), where the percentages are of those energies' mean size.", "method": "Plane-wave PAW DFT in our DFT code. rev-vdW-DF2 made the structures and vibrations, from starts that learned potentials proposed, and r²SCAN+rVV10, optB88-vdW and RPBE are single points on those structures. optB88-vdW is close kin to rev-vdW-DF2, so their agreement shows little. RPBE has no dispersion, so it binds large fragments too weakly, to the slab and to each other. A star marks what is adsorbed. Energies are electronic, with no zero-point energy unless they say so. PET-MAD ran with D3 dispersion. The slab is Ru100, with its lowest 50 atoms held, in a cell of 1.69 nm² by 27.5 Å, with a dipole correction. Its k-mesh is 2×2 shifted for structures and 2×2 shifted for energies, which are extrapolated from a Gaussian smearing of 0.2 eV. Each energy had a search for lower electronic states. rev-vdW-DF2's also tested for a magnet, and the other methods have spin only where it found one. In a bond or a structure the slab's atoms are marked (s) and the layer's (l), and z is from the slab's highest atom under the layer alone. Atoms count as bonded within 1.22 times the sum of their covalent radii plus 0.1 Å, and hollows of different stacking aren't told apart. Wavenumbers are with the slab held still, so by the reduced mass the stretch of a bond to one of its atoms is too low, by up to about half where that atom is much the lighter. The layer is held still too, so the stretch of a heavy atom's bond to one of its light atoms can be several times too low. The layer's copies are spectators, and whatever the equation names is added to them. Every structure has that same count, which stay whole on the slab but are arranged anew, and its energy is taken against the layer alone, as its own search arranged it, which needn't be the lowest way. What is added can squeeze the spectators into the rest of a small cell, which can cost more than on a wide face at this coverage. Only a metal atom that is added, bare or in a complex, may bond to spectators, and not if one of its ligands is their like. Any other bond to one counts as another species, and so as another step. Whether such a layer would form, or last at a process's temperature, isn't tested here.", "the_layer_alone_in_rev-vdW-DF2": {"copies_by_their_bonds": {"N to 3 Ru": 8, "N to 4 Ru": 2}}, "known_errors": ["Against 9 binding energies of H, O and small molecules on Ru, Rh and Ir, derived from measurements, the mean absolute error was 0.33 eV (29% of the mean size) in rev-vdW-DF2, 0.49 (43%) in r²SCAN+rVV10, 0.33 (29%) in optB88-vdW and 0.29 (25%) in RPBE. In rev-vdW-DF2, all of them were too strong. RPBE's error is mostly that of NH₃ and two alkanes, which it binds too weakly or not at all. In rev-vdW-DF2, 7 differences between them of over 0.2 eV (0.61 on average) were 25% off, and 100% had the right sign. So rev-vdW-DF2 missed our pass mark (0.2 eV and 25%, with differences under 50% off and 85% right in sign). Trends between faces are barely tested. No measured case had a halogen, a precursor or a large ligand, or was on Mo or a compound.", "In all 26 whole reactions that were checked against tabulated enthalpies (of metal halides, carbonyls and RuO₄), all four methods put the way from the gaseous precursor to the film too far uphill, by a mean 1.6 to 1.9 eV a molecule (47% to 57% of the mean size). Their spread doesn't show this error, and how it's shared among the steps is unknown.", "That check is of clean faces. Among spectators only two values were checked, water's binding among O on Ru and CO's barrier to burning among O on Rh (with 0.44 of a layer, against the measured 0.5), and the mean absolute error was 0.18 eV (20% of the mean size) in rev-vdW-DF2, 0.33 (37%) in r²SCAN+rVV10, 0.18 (21%) in optB88-vdW and 0.27 (30%) in RPBE. These are too few for a pass.", "A lower arrangement may exist. A fragment that is no step's reactant has seldom had such a start.", "Of 161 random states and tops on covered faces, a search twice as long from another seed found one lower by over 0.1 eV for 29 (18%), by 1.12 eV at most, and only a higher one for 25. It found one for 1 of the 2 that had none.", "In 14 random cases with no spin in the narrower cells, VASP's r²SCAN+rVV10 gave the saddles' heights over their two ends within 0.008 eV of this program's on average (1.0% of their mean size), and 0.04 eV at worst."], "search": "The learned potential PET-MAD relaxed 56 starts, and then 32 changes to the lowest. The starts brought the free molecule down onto the layer or into a hole in it, or took its poses from the clean face, so a lower form may lie behind a barrier. Some were set aside, as it broke up (3 starts). Another learned potential relaxed the lowest again. DFT relaxed 6 of the proposed structures.", "reaction": "Ru(C6H6)(chd)(g) → Ru(C6H6)(chd)*", "its_energy_eV": {"covered": {"rev-vdW-DF2": -2.08, "r²SCAN+rVV10": -2.44, "optB88-vdW": -2.12, "RPBE": 0.64, "range": "3.08 eV, 169% of their mean size (0.36 eV without RPBE)", "signs": "differ, but only by RPBE's"}, "clean": {"rev-vdW-DF2": -4.08, "r²SCAN+rVV10": -4.68, "optB88-vdW": -3.79, "RPBE": -1.02}}, "rise_from_the_clean_face_eV": {"rev-vdW-DF2": 1.99, "r²SCAN+rVV10": 2.25, "optB88-vdW": 1.67, "RPBE": 1.66, "range": "0.59 eV, 31% of their mean size (0.58 eV without RPBE)", "signs": "agree"}, "entrance": "PET-MAD pressed the molecule through the layer onto the slab and lifted it off in several ways, and DFT relaxed only the highest point of the lowest one or two, with the height of its centre held and springs that keep its bonds from stretching far, which can raise it. A point whose layer then moved by over 0.8 Å is passed over, so the easiest way in may be lower. It lay 4.3 Å from the slab, and at -0.29 eV against the free molecule in rev-vdW-DF2. So no clear barrier over the gas was seen, but the potential may hide one further in.", "in_rev-vdW-DF2": {"bonded": "Ru to 4 Ru; C to 1 Ru (×4)", "bonded_on_the_clean_face": "Ru to 5 Ru; C to 2 Ru (×2); H to 1 Ru; C to 1 Ru (×4)", "bonds_to_the_slab_Å": {"Ru1–Ru(s)": [2.57, 2.67, 2.99, 3.14], "C18–Ru(s)": [2.22], "C20–Ru(s)": [2.3], "C22–Ru(s)": [2.17], "C24–Ru(s)": [2.24]}, "own_bonds_Å": {"Ru1–C2": 2.18, "Ru1–C4": 2.15, "C2–C4": 1.42, "Ru1–C6": 2.18, "C4–C6": 1.44, "C6–C8": 1.51, "C8–C11": 1.54, "Ru1–C14": 2.25, "C2–C14": 1.42, "C11–C14": 1.52, "Ru1–C16": 2.29, "C16–C18": 1.46, "C18–C20": 1.46, "C20–C22": 1.42, "C22–C24": 1.44, "Ru1–C26": 2.23, "C16–C26": 1.42, "C24–C26": 1.49}, "bader_charge_e": -0.36, "bader_charges_e": {"Ru1": 0.44, "C2": -0.12, "C4": -0.12, "C6": -0.11, "C8": 0.06, "C11": 0.05, "C14": -0.09, "C16": -0.12, "C18": -0.12, "C20": -0.11, "C22": -0.11, "C24": -0.1, "C26": -0.08}, "work_function_eV": {"the_layer_alone": 3.76, "with_it": 3.51}, "wavenumbers_cm-1": "65 70 77 105 113 122 140 161 201 217 269 289 300 310 344 365 433 439 484 524 545 546 582 602 608 751 758 772 777 790 796 828 841 851 858 861 877 887 890 929 960 971 988 992 1008 1067 1073 1090 1109 1112 1133 1155 1212 1245 1271 1283 1300 1316 1320 1360 1387 1390 1416 1422 1425 1446 1457 2899 2914 2933 2957 2989 2994 3002 3009 3032 3039 3046 3053 3059 3081", "to_the_nearest_spectators_Å": ["H15–H(l) 1.81", "H19–H(l) 2.02", "H5–H(l) 2.05"], "structure_Å": "Ru1 0.00 0.00 1.66; C2 2.04 0.60 2.13; H3 2.72 0.90 1.32; C4 1.83 -0.77 2.46; H5 2.35 -1.55 1.90; C6 0.79 -1.02 3.41; H7 0.47 -2.07 3.53; C8 0.66 -0.17 4.66; H9 1.30 -0.58 5.46; H10 -0.37 -0.24 5.04; C11 1.03 1.29 4.35; H12 1.98 1.56 4.83; H13 0.28 1.98 4.76; C14 1.19 1.49 2.85; H15 1.16 2.55 2.54; C16 -2.14 -0.26 2.42; H17 -1.98 -1.09 3.12; C18 -3.32 -0.35 1.55; H19 -3.76 -1.34 1.45; C20 -4.25 0.77 1.56; H21 -5.32 0.57 1.38; C22 -3.84 2.04 2.04; H23 -4.56 2.83 2.27; C24 -2.41 2.20 2.15; H25 -2.03 3.19 2.42; C26 -1.65 1.04 2.72; H27 -1.27 1.23 3.72; Ru(s) -0.59 1.75 -0.70; Ru(s) 0.75 -0.54 -0.85; Ru(s) -1.83 -0.45 -0.10; Ru(s) -0.43 -2.64 0.00; Ru(s) -3.06 1.99 0.02; H(l) 1.37 2.84 0.77; H(l) -5.53 -2.32 1.63; H(l) 1.39 -3.36 1.99"}, "doubts": ["Some of these results are doubtful; see the notes after them."], "notes_on_the_results": {"doubts": ["Ru(C6H6)(chd)* on the clean face has a ring that lies on the slab, and holds its Ru by only one carbon, so it's well on the way to splitting.", "In rev-vdW-DF2 2 of 4 starts of Ru(C6H6)(chd)* on the clean face didn't stay as they were. The lowest of those became Ru(chd)* + C6H6*, 0.92 eV below the given state, which may be short-lived."]}, "run_times": ["a search for a fragment's layers with the learned potential PET-MAD (170 atoms): 4,888 s on 16 vCPUs (AMD EPYC).", "anneals by molecular dynamics, and relaxations with a learned potential, and not DFT (120 atoms): 128 s on one shared H100.", "relaxations with a learned potential, and not DFT, 2 runs (120 to 147 atoms): 1 s each on one shared H100.", "rev-vdW-DF2 relaxation of a slab in our DFT code, 11 runs (120 to 147 atoms): 152 to 5,378 s each on 16 vCPUs (AMD EPYC, Intel Xeon).", "rev-vdW-DF2 single point on a slab in our DFT code, with a search for lower electronic states, 7 runs (120 to 147 atoms): 76 to 3,253 s each on 16 vCPUs (AMD EPYC, Intel Xeon).", "a search for a fragment's poses with the learned potential PET-MAD (127 atoms): 1,795 s on 16 vCPUs (AMD EPYC).", "a search for a fragment's poses among spectators with the learned potential PET-MAD (147 atoms): 2,023 s on 16 vCPUs (Intel Xeon).", "r²SCAN+rVV10 single point on a slab in our DFT code, with a search for lower electronic states, 4 runs (120 to 147 atoms): 334 to 696 s each on 16 vCPUs (AMD EPYC, Intel Xeon).", "optB88-vdW single point on a slab in our DFT code, with a search for lower electronic states, 4 runs (120 to 147 atoms): 61 to 130 s each on 16 vCPUs (AMD EPYC, Intel Xeon).", "RPBE single point on a slab in our DFT code, with a search for lower electronic states, 4 runs (120 to 147 atoms): 61 to 112 s each on 16 vCPUs (AMD EPYC, Intel Xeon).", "rev-vdW-DF2 force constants of an adsorbate by finite differences in our DFT code, 5 runs (147 atoms): 1,421 to 1,984 s each on 16 vCPUs (AMD EPYC).", "rev-vdW-DF2 relaxation with a molecule's height held in our DFT code, with the learned potential PET-MAD choosing the steps, 2 runs (147 atoms): 583 to 2,012 s each on 16 vCPUs (Intel Xeon)."]}